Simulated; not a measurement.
{"formula": "LuAsO4", "space_group": "I4_1/amd", "property": "quasiparticle band gap", "method": {"name": "G₀W₀ from r²SCAN with the DFT code's correction for the incomplete basis and the self-energy's off-diagonal terms, without phonons or spin–orbit coupling, but for the values that name the coupling", "program": "The DFT code, with the basis correction and the off-diagonal terms from", "known_error": "In our tests on 3 compounds of Lu, G₀W₀ from r²SCAN with the basis correction and the self-energy's diagonal alone was 0.5 eV (8%) wider than the one measured band gap, of 5.79 eV. It lay from 0 to 0.12 eV below the 2 measured optical gaps, which excitons can lower, and differed from them by 4% in the median. Spin–orbit coupling was included in 2 of those tests. This record also has the off-diagonal terms, which usually narrow the gaps of Lu's oxides. With them and with spin–orbit coupling, in one compound of Lu, G₀W₀ from r²SCAN was 0.1 eV (1%) wider than the one measured band gap, of 5.79 eV."}, "notes": ["For the gap with spin–orbit coupling, each band edge is moved as the coupling moves it in r²SCAN.", "r²SCAN puts lutetium's filled 4f level too high, so the change that the coupling makes there may be far too large.", "Excitons absorb light below this gap: by some tens of meV in a covalent semiconductor, by up to several tenths of an eV in an oxide, and by 1 to 4 eV where molecular ions or separate groups, such as NO₂⁻ or VO₄³⁻, hold them.", "Coordinates of k are in the reciprocal axes of the conventional cell."], "caution": "Some of these results are doubtful; see the notes after them.", "structure": {"origin_choice": 2, "cell": {"a": 6.958, "c": 6.234}, "sites": [["Lu", "4a", 0, 0.75, 0.125], ["As", "4b", 0, 0.25, 0.375], ["O", "16h", 0, 0.067, 0.1976]], "relaxed_in": "r²SCAN", "starting_structure": "a measured one from the Crystallography Open Database"}, "values": {"band_gap_eV": 7.01, "gap_type": "direct, or nearly so", "valence_top_at": "Γ", "conduction_bottom_at": "Γ", "least_direct_gap_eV": 7.01, "numerical_error_eV": 0.25, "quasiparticle_weight_at_valence_top": 0.79, "quasiparticle_weight_at_conduction_bottom": 0.84, "gap_between_the_same_states_in_r²SCAN_eV": 4.71, "gap_between_the_same_states_with_bare_exchange_eV": 15.2, "band_gap_with_spin_orbit_eV": 7.0, "least_direct_gap_with_spin_orbit_eV": 7.0}, "ground_state": {"method": "r²SCAN", "program": "dft", "energy_above_hull_meV_per_atom": 0, "band_gap_eV": 4.71, "magnetic_order": "none"}, "notes_on_the_results": {"notes": ["Other k-points, in another valley or along a flat band, lie so near an edge in energy that whether the gap is direct is too close to tell. Taken at face value, the valence band is 0.02 eV lower at a point near k = (0.05, 0, 0.25) than at Γ.", "On 64 k-points, with the screening and the empty bands cut off at 100 eV, G₀W₀'s gap is an unconverged 6.78 eV between the two states that form the edges with the basis correction, but before the bands mix. Extrapolating the mesh, from 32 and 64 points, changes that by −0.01 eV. The DFT code's own correction for the incomplete basis, taken from two further runs on that finer mesh, one without it and one with it and with the program's own choice of bands and screening cutoff, changes it by +0.26 eV. The self-energy's off-diagonal terms, which let the bands mix, are from one more run on that mesh, and change the gap by −0.03 eV. The numerical error is about ±0.25 eV, mostly from the basis. The basis's share of that error isn't measured for this crystal, but is taken as 40% of the correction, and at least 0.25 eV. That of the mixing isn't estimated, and is left out.", "Where r²SCAN mixes Lu's filled 4f levels into the valence top, the off-diagonal terms can undo part of that and raise the top, though no second code has checked by how much.", "The weights Z, the gaps between the same states and any remark on the bands' order are for the states before they mix.", "The compact f levels of Lu converge very slowly with the basis in GW, so where they form a band edge, the gap rests on the DFT code's correction for that basis, and may be off by a few tenths of an eV. Its accuracy isn't established for Lu, where the error may be larger.", "The quasiparticle equation is linearised, but for the off-diagonal terms' effect, which is the difference between its roots with and without them. The weights Z are from the runs without the basis correction.", "The DFT code gives the quasiparticle levels and their correction for the basis, and our own scripts extrapolate them in k-points and interpolate them onto a denser mesh of k-points."]}, "run_times": {"this_property": ["G₀W₀@r²SCAN quasiparticle energies with their ground state (12 atoms, 32 k-points, 407 bands, 100 eV screening cutoff): 41 s on 4 vCPUs (Intel Xeon).", "G₀W₀@r²SCAN quasiparticle energies with their ground state (12 atoms, 4×4×4 k-mesh, 407 bands, 100 eV screening cutoff): 20 s on 16 vCPUs (AMD EPYC).", "r²SCAN single point with band energies, 2 runs (12 atoms, 4×4×4 k-mesh): 5 s (bands at 1 k-point) and 6 s (bands at 10 k-points) on 4 vCPUs (Intel Xeon).", "G₀W₀@r²SCAN quasiparticle energies without the basis correction, with their ground state (12 atoms, 4×4×4 k-mesh, 407 bands, 100 eV screening cutoff): 55 s on 4 vCPUs (Intel Xeon).", "G₀W₀@r²SCAN quasiparticle energies with the basis correction, with their ground state (12 atoms, 4×4×4 k-mesh, 300 bands, 100 eV screening cutoff): 57 s on 4 vCPUs (Intel Xeon).", "G₀W₀@r²SCAN quasiparticle energies with the basis correction and off-diagonal terms, with their ground state (12 atoms, 4×4×4 k-mesh, 300 bands, 100 eV screening cutoff): 1.7 min on 4 vCPUs (Intel Xeon).", "r²SCAN+SOC single point with band energies (12 atoms, 4×4×4 k-mesh, with a search for the band edges over many further k-points): 8 s on 16 vCPUs (AMD EPYC).", "Together these used 25 vCPU-minutes."]}}